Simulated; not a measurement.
{"fragment": "CH3", "formula": "CH3", "face": "RhAl(110)", "about": "Part of a network of reactions for the thermal atomic layer deposition of RhAl on itself. The slab was cut from the crystal at rev-vdW-DF2's lattice (a = 2.990 Å), and is 6.4 Å thick, with its lowest 50% of atoms held and Al and Rh outermost. In rev-vdW-DF2 it had the lowest surface energy of 8 endings of 5 low-index faces that aren't polar, each in its smallest cell, at chemical potentials midway between those of the film's equilibria with its two neighbouring solids. In rev-vdW-DF2's tests of this slab with Cl, CO and an adatom, a finer k-mesh than the energies' moved an energy of adsorption by up to 0.04 eV (2.3%), a wider cell (where the site was the same) by 0.009 eV (0.5%), and more held layers by 0.06 eV (3.7%), where the percentages are of those energies' mean size.", "method": "Plane-wave PAW DFT. rev-vdW-DF2 made the structures and vibrations, from starts that learned potentials proposed, and r²SCAN+rVV10, optB88-vdW and RPBE are single points on those structures. optB88-vdW is close kin to rev-vdW-DF2, so their agreement shows little, and RPBE has no dispersion, so it binds large fragments too weakly. A star marks what is adsorbed. Each fragment is alone in its cell on a clean face, where a film that grows is crowded and rough. Energies are electronic, with no zero-point energy unless they say so. The slab is Al32Rh32, with its lowest 32 atoms held, in a cell of 1.01 nm² by 22.5 Å, with a dipole correction. Its k-mesh is 2×2 shifted for structures and 3×3 for energies, which are extrapolated from a Gaussian smearing of 0.2 eV. Each energy had a search for lower electronic states. rev-vdW-DF2's also tested for a magnet, and the other methods have spin only where it found one. Free molecules and solids were relaxed in rev-vdW-DF2 too, in cells and meshes of their own, and each method has one cutoff for them and the slab. Atoms count as bonded within 1.22 times the sum of their covalent radii plus 0.1 Å, and hollows of different stacking aren't told apart. Wavenumbers are with the slab held still, so by the reduced mass the stretch of a bond to one of its atoms is too low, by up to about half where that atom is much the lighter.", "search": "The learned potential PET-MAD relaxed 32 starts, which were made by docking it at random sites. It then tried 16 changes to the lowest. Another learned potential relaxed 96 more starts. DFT relaxed 5 of the proposed structures.", "known_errors": ["Against 9 binding energies of H, O and small molecules on Ru, Rh and Ir, derived from measurements, the mean absolute error was 0.33 eV (29% of the mean size) in rev-vdW-DF2, 0.49 (43%) in r²SCAN+rVV10, 0.33 (29%) in optB88-vdW and 0.29 (25%) in RPBE. In rev-vdW-DF2, all of them were too strong. RPBE's error is mostly that of NH₃ and two alkanes, which it binds too weakly or not at all. In rev-vdW-DF2, 7 differences between them of over 0.2 eV (0.61 on average) were 25% off, and 100% had the right sign. So rev-vdW-DF2 missed our pass mark (0.2 eV and 25%, with differences under 50% off and 85% right in sign). Trends between faces are barely tested. No measured case had a halogen, a precursor or a large ligand, or was on Mo or a compound.", "A random 75 early fragments were searched again, about three times as hard and from another seed. In rev-vdW-DF2 that found a state over 0.1 eV lower (3% of a mean formation energy) in 6 of them, by at most 0.8 eV. The larger ones among them had had about 50 to 65 starts on PET-MAD, where later ones have 112."], "adsorption_energy_eV": {"reaction": "CH3(g) → CH3*", "unpaired_electrons_in_the_gas": 1, "rev-vdW-DF2": -1.93, "r²SCAN+rVV10": -1.9, "optB88-vdW": -1.83, "RPBE": -1.36, "range": "0.57 eV, 32% of their mean size (0.10 eV without RPBE)", "signs": "agree"}, "formation_energy_eV": {"reaction": "CH4(g) → CH3* + 0.5 H2(g)", "rev-vdW-DF2": 0.53, "r²SCAN+rVV10": 0.44, "optB88-vdW": 0.58, "RPBE": 1.02, "range": "0.58 eV, 90% of their mean size (0.14 eV without RPBE)", "signs": "agree"}, "desorption": {"about": "Whole, by detailed balance with an ideal gas, assuming that every collision sticks with no barrier, on 15 sites a nm². It may react sooner. The adsorbate's atoms vibrate harmonically on a rigid slab, with imaginary modes and those under 50 cm⁻¹ raised to that, which understates the entropy of what is loosely bound.", "°C": [200, 300, 400], "rev-vdW-DF2_zero_point_change_on_adsorbing_eV": 0.11, "free_energy_of_adsorption_at_10_Pa_eV": {"rev-vdW-DF2": [-0.71, -0.47, -0.23], "r²SCAN+rVV10": [-0.68, -0.44, -0.2], "optB88-vdW": [-0.61, -0.37, -0.13], "RPBE": [-0.13, 0.11, 0.35]}, "log10_rate_constant_per_s": {"rev-vdW-DF2": [-3.2, 0.2, 2.5], "r²SCAN+rVV10": [-3.0, 0.4, 2.7], "optB88-vdW": [-2.2, 1.0, 3.3], "RPBE": [2.9, 5.2, 6.8], "range": [6.1, 5.0, 4.3], "range_without_RPBE": [1.0, 0.8, 0.8]}}, "in_rev-vdW-DF2": {"bonded": "C to 1 Al and 2 Rh", "bonds_to_the_slab_Å": {"C1–Al(s)": [2.21], "C1–Rh(s)": [2.44, 2.44]}, "own_bonds_Å": {"C1–H2": 1.11, "C1–H3": 1.11, "C1–H4": 1.11}, "bader_charge_e": -0.5, "bader_charges_e": {"C1": -0.59, "H2": 0.04, "H3": 0.04, "H4": 0.02}, "work_function_eV": {"clean": 5.05, "with_it": 4.73}, "d_band_centre_of_the_bonded_atoms_when_clean_eV": -1.61, "largest_move_of_a_slab_atom_Å": 0.11, "wavenumbers_cm-1": "146 198 316 377 469 567 1162 1342 1344 2826 2871 2900", "poses_and_their_eV_above_it_on_the_structures_mesh": [["C to 1 Al and 2 Rh", 0.0], ["C to 1 Rh", 0.04]], "structure_Å": "C1 0.00 0.00 1.69; H2 0.07 1.04 2.08; H3 -0.95 -0.41 2.08; H4 0.80 -0.57 2.20; Al(s) 1.17 -0.83 0.01; Rh(s) -1.46 -0.72 -0.13; Rh(s) 0.19 1.61 -0.13"}, "run_times": ["a search for a fragment's poses with the learned potential PET-MAD (68 atoms): 46 s on 16 vCPUs (AMD EPYC).", "relaxations with a learned potential, and not DFT (68 atoms): 13 s on one shared H100.", "rev-vdW-DF2 relaxation of a slab, 6 runs (64 to 68 atoms): 21 to 79 s each on 16 vCPUs (AMD EPYC).", "rev-vdW-DF2 single point on a slab, with a search for lower electronic states, 4 runs (64 to 68 atoms): 12 to 224 s each on 16 vCPUs (AMD EPYC).", "r²SCAN+rVV10 single point on a slab, with a search for lower electronic states, 2 runs (64 to 68 atoms): 55 to 100 s each on 16 vCPUs (AMD EPYC).", "optB88-vdW single point on a slab, with a search for lower electronic states, 2 runs (64 to 68 atoms): 19 to 28 s each on 16 vCPUs (AMD EPYC).", "RPBE single point on a slab, with a search for lower electronic states, 2 runs (64 to 68 atoms): 16 to 20 s each on 16 vCPUs (AMD EPYC).", "rev-vdW-DF2 force constants of an adsorbate by finite differences in the DFT code (68 atoms): 231 s on 16 vCPUs (AMD EPYC)."]}